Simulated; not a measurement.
{"series": "Ions by the loss of X from SiBrIX2, in the gas", "what_changes": "the ligand X", "about": "These values are gathered from the members' own records, and the series may have further members that aren't given here. A pair of members is compared in the methods that have both. The methods disagree on it if two put it in opposite orders, each by more than any stated margin, and it's otherwise too close to tell if one is within that margin. Signs are counted likewise. A percentage is null where the mean size is within the margin. Agreement between methods doesn't show that they're right.", "quantities": [{"quantity": "the threshold at 0 K of dissociative attachment, with the electron on what is lost, in eV", "methods_and_checks": ["A threshold is the least energy that an electron has to bring for the parts at rest, with no barrier or resonance calculated, and a negative one means that the step gives out energy. Single points in PySCF, in a triple-zeta basis with diffuse functions (quadruple zeta for CCSD(T)), on ωB97X-D3(BJ) structures, with a shared spin–orbit shift and, unless the value is vertical, zero-point energy. A member may never have been made. Each ion has the lowest form that any start reached. Other isomers weren't searched for, and may lie lower. Thresholds of attachment aren't checked against measurements."], "members": [{"member": "e⁻ + SiH2BrI → SiHBrI + H⁻ (X = H)", "ωB97M-V": 3.0, "PBE0-D3(BJ)": 2.94, "r²SCAN-D4": 2.85, "B2GP-PLYP-D3(BJ)": 3.13, "CCSD(T)": 3.03}, {"member": "e⁻ + SiF2BrI → SiFBrI + F⁻ (X = F)", "ωB97M-V": 3.22, "PBE0-D3(BJ)": 3.03, "r²SCAN-D4": 3.07, "B2GP-PLYP-D3(BJ)": 3.1, "CCSD(T)": 3.25}, {"member": "e⁻ + SiCl2BrI → SiClBrI + Cl⁻ (X = Cl)", "ωB97M-V": 0.96, "PBE0-D3(BJ)": 0.84, "r²SCAN-D4": 0.77, "B2GP-PLYP-D3(BJ)": 0.89, "CCSD(T)": 0.95}], "agreement": {"margin": 0.05, "all methods": {"on_each_member's_sign": {"agree": 3, "disagree": 0}, "on_each_pair's_order": {"agree": 2, "disagree": 0, "too_close_to_tell": 1}}, "PBE0-D3(BJ) against ωB97M-V": {"on_each_member's_sign": {"agree": 3, "disagree": 0}, "on_each_pair's_order": {"agree": 3, "disagree": 0}, "mean_difference": -0.123, "mean_absolute_difference_as_percent_of_the_mean_size": 5.2, "mean_absolute_difference_in_changes_between_members_as_percent_of_their_mean_size": 5.8}, "r²SCAN-D4 against ωB97M-V": {"on_each_member's_sign": {"agree": 3, "disagree": 0}, "on_each_pair's_order": {"agree": 3, "disagree": 0}, "mean_difference": -0.163, "mean_absolute_difference_as_percent_of_the_mean_size": 6.8, "mean_absolute_difference_in_changes_between_members_as_percent_of_their_mean_size": 1.8}, "B2GP-PLYP-D3(BJ) against ωB97M-V": {"on_each_member's_sign": {"agree": 3, "disagree": 0}, "on_each_pair's_order": {"agree": 2, "disagree": 0, "too_close_to_tell": 1}, "mean_difference": -0.02, "mean_absolute_difference_as_percent_of_the_mean_size": 4.5, "mean_absolute_difference_in_changes_between_members_as_percent_of_their_mean_size": 11.1}, "CCSD(T) against ωB97M-V": {"on_each_member's_sign": {"agree": 3, "disagree": 0}, "on_each_pair's_order": {"agree": 3, "disagree": 0}, "mean_difference": 0.0167, "mean_absolute_difference_as_percent_of_the_mean_size": 1.0, "mean_absolute_difference_in_changes_between_members_as_percent_of_their_mean_size": 1.8}}}, {"quantity": "the threshold at 0 K of dissociative ionisation, in eV", "methods_and_checks": ["A threshold is the least energy that an electron has to bring for the parts at rest, with no barrier or resonance calculated, and a negative one means that the step gives out energy. Single points in PySCF, in a triple-zeta basis with diffuse functions (quadruple zeta for CCSD(T)), on ωB97X-D3(BJ) structures, with a shared spin–orbit shift and, unless the value is vertical, zero-point energy. A member may never have been made. Each ion has the lowest form that any start reached. Other isomers weren't searched for, and may lie lower. The check that follows covers only the members that are marked as within it. On 16 measured thresholds of dissociative ionisation (of halomethanes, three hydrides and three carbonyls), ωB97M-V is off by a mean of 0.25 eV (2.1%), which passes the limit of 3% that was set beforehand, as do its trends."], "members": [{"member": "e⁻ + SiH2BrI → SiHBrI⁺ + H + 2 e⁻ (X = H)", "ωB97M-V": 11.2, "PBE0-D3(BJ)": 11.11, "r²SCAN-D4": 11.13, "B2GP-PLYP-D3(BJ)": 11.08, "CCSD(T)": 11.22}, {"member": "e⁻ + SiF2BrI → SiFBrI⁺ + F + 2 e⁻ (X = F)", "ωB97M-V": 14.22, "PBE0-D3(BJ)": 14.07, "r²SCAN-D4": 14.2, "B2GP-PLYP-D3(BJ)": 14.14, "CCSD(T)": 14.27}, {"member": "e⁻ + SiCl2BrI → SiClBrI⁺ + Cl + 2 e⁻ (X = Cl)", "ωB97M-V": 12.02, "PBE0-D3(BJ)": 11.97, "r²SCAN-D4": 11.97, "B2GP-PLYP-D3(BJ)": 11.89, "CCSD(T)": 11.97}], "agreement": {"margin": 0.05, "all methods": {"on_each_member's_sign": {"agree": 3, "disagree": 0}, "on_each_pair's_order": {"agree": 3, "disagree": 0}}, "PBE0-D3(BJ) against ωB97M-V": {"on_each_member's_sign": {"agree": 3, "disagree": 0}, "on_each_pair's_order": {"agree": 3, "disagree": 0}, "mean_difference": -0.0967, "mean_absolute_difference_as_percent_of_the_mean_size": 0.8, "mean_absolute_difference_in_changes_between_members_as_percent_of_their_mean_size": 3.3}, "r²SCAN-D4 against ωB97M-V": {"on_each_member's_sign": {"agree": 3, "disagree": 0}, "on_each_pair's_order": {"agree": 3, "disagree": 0}, "mean_difference": -0.0467, "mean_absolute_difference_as_percent_of_the_mean_size": 0.4, "mean_absolute_difference_in_changes_between_members_as_percent_of_their_mean_size": 1.7}, "B2GP-PLYP-D3(BJ) against ωB97M-V": {"on_each_member's_sign": {"agree": 3, "disagree": 0}, "on_each_pair's_order": {"agree": 3, "disagree": 0}, "mean_difference": -0.11, "mean_absolute_difference_as_percent_of_the_mean_size": 0.9, "mean_absolute_difference_in_changes_between_members_as_percent_of_their_mean_size": 1.7}, "CCSD(T) against ωB97M-V": {"on_each_member's_sign": {"agree": 3, "disagree": 0}, "on_each_pair's_order": {"agree": 3, "disagree": 0}, "mean_difference": 0.00667, "mean_absolute_difference_as_percent_of_the_mean_size": 0.3, "mean_absolute_difference_in_changes_between_members_as_percent_of_their_mean_size": 3.3}}}, {"quantity": "the threshold at 0 K of dissociative attachment, with the electron on what remains, in eV", "methods_and_checks": ["A threshold is the least energy that an electron has to bring for the parts at rest, with no barrier or resonance calculated, and a negative one means that the step gives out energy. Single points in PySCF, in a triple-zeta basis with diffuse functions (quadruple zeta for CCSD(T)), on ωB97X-D3(BJ) structures, with a shared spin–orbit shift and, unless the value is vertical, zero-point energy. A member may never have been made. Each ion has the lowest form that any start reached. Other isomers weren't searched for, and may lie lower. Thresholds of attachment aren't checked against measurements."], "members": [{"member": "e⁻ + SiH2BrI → SiHBrI⁻ + H (X = H)", "ωB97M-V": 0.99, "PBE0-D3(BJ)": 0.97, "r²SCAN-D4": 1.04, "B2GP-PLYP-D3(BJ)": 1.05, "CCSD(T)": 1.06}, {"member": "e⁻ + SiF2BrI → SiFBrI⁻ + F (X = F)", "ωB97M-V": 3.39, "PBE0-D3(BJ)": 3.32, "r²SCAN-D4": 3.52, "B2GP-PLYP-D3(BJ)": 3.48, "CCSD(T)": 3.54}, {"member": "e⁻ + SiCl2BrI → SiClBrI⁻ + Cl (X = Cl)", "ωB97M-V": 1.33, "PBE0-D3(BJ)": 1.37, "r²SCAN-D4": 1.43, "B2GP-PLYP-D3(BJ)": 1.36, "CCSD(T)": 1.35}], "agreement": {"margin": 0.05, "all methods": {"on_each_member's_sign": {"agree": 3, "disagree": 0}, "on_each_pair's_order": {"agree": 3, "disagree": 0}}, "PBE0-D3(BJ) against ωB97M-V": {"on_each_member's_sign": {"agree": 3, "disagree": 0}, "on_each_pair's_order": {"agree": 3, "disagree": 0}, "mean_difference": -0.0167, "mean_absolute_difference_as_percent_of_the_mean_size": 2.3, "mean_absolute_difference_in_changes_between_members_as_percent_of_their_mean_size": 4.6}, "r²SCAN-D4 against ωB97M-V": {"on_each_member's_sign": {"agree": 3, "disagree": 0}, "on_each_pair's_order": {"agree": 3, "disagree": 0}, "mean_difference": 0.0933, "mean_absolute_difference_as_percent_of_the_mean_size": 4.9, "mean_absolute_difference_in_changes_between_members_as_percent_of_their_mean_size": 3.3}, "B2GP-PLYP-D3(BJ) against ωB97M-V": {"on_each_member's_sign": {"agree": 3, "disagree": 0}, "on_each_pair's_order": {"agree": 3, "disagree": 0}, "mean_difference": 0.06, "mean_absolute_difference_as_percent_of_the_mean_size": 3.2, "mean_absolute_difference_in_changes_between_members_as_percent_of_their_mean_size": 2.5}, "CCSD(T) against ωB97M-V": {"on_each_member's_sign": {"agree": 3, "disagree": 0}, "on_each_pair's_order": {"agree": 3, "disagree": 0}, "mean_difference": 0.08, "mean_absolute_difference_as_percent_of_the_mean_size": 4.2, "mean_absolute_difference_in_changes_between_members_as_percent_of_their_mean_size": 5.4}}}]}